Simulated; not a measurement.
{"formula": "CuN4S4Cl2", "space_group": "Pnma", "property": "effective masses", "method": {"name": "r²SCAN+rVV10 without spin–orbit coupling or phonons, as the bare bands' conductivity masses, averaged over each edge's carriers at 300 K", "program": "The DFT code and BoltzTraP2 26.3.1"}, "notes": ["A carrier's mass is the harmonic mean over directions.", "The distance to the next band is the least at one k-point, among the states within 0.1 eV of the edge.", "The moments are held in their order, which a real crystal may have lost at 300 K. Another order, even of nearly the same energy, can halve or double a heavy mass.", "Values are capped at 50 mₑ. A heavier mass is only rough, and the interpolation's noise can make it far too light.", "The remaining notes are on the crystal's structure and ground state.", "Without a U, the gap in r²SCAN+rVV10 of a compound with moments on an open d shell can be several times too narrow.", "r²SCAN+rVV10 can choose the wrong magnetic order, or give one to a crystal that really has none."], "caution": "Some of these results are doubtful; see the notes after them.", "values": {"electron_mass_mₑ": 19, "electron_masses_by_direction_mₑ": {"along b": 8.3, "along c": 27, "along a": "over 50"}, "electron_density_of_states_mass_mₑ": 16, "effective_density_of_conduction_states_at_300_K_per_cm3": 1.6e+21, "distance_to_the_next_conduction_band_of_its_spin_eV": 0.0, "hole_mass_mₑ": 26, "hole_masses_by_direction_mₑ": {"along a": 16, "along b": 27, "along c": "over 50"}, "hole_density_of_states_mass_mₑ": 9.3, "effective_density_of_valence_states_at_300_K_per_cm3": 7.1e+20, "distance_to_the_next_valence_band_of_its_spin_eV": 0.0}, "structure": {"cell": {"a": 18.743, "b": 6.557, "c": 6.478}, "sites": [["Cu", "4a", 0, 0, 0], ["N", "8d", 0.1273, 0.0543, 0.1262], ["N", "8d", 0.2142, 0.0535, 0.4347], ["S", "4c", 0.1695, 0.25, 0.0291], ["S", "4c", 0.256, 0.25, 0.3427], ["S", "8d", 0.1302, 0.0467, 0.3774], ["Cl", "4c", 0.0152, 0.25, 0.7591], ["Cl", "4c", 0.4623, 0.25, 0.2791]], "relaxed_in": "r²SCAN+rVV10", "starting_structure": "a measured one from the Crystallography Open Database"}, "ground_state": {"method": "r²SCAN+rVV10", "program": "dft", "energy_above_hull_meV_per_atom": 410, "magnetic_order": "antiferromagnetic"}, "notes_on_the_results": {"notes": ["Electrons: 8.26 mₑ along b, 27.1 along c and 3700 along a, with a harmonic mean of 19.0. Their density-of-states mass, with all bands and valleys, is 15.7 mₑ. Two bands of one spin meet at the edge, to within 5 meV.", "Holes: 15.7 mₑ along a, 27.4 along b and 76 along c, with a harmonic mean of 26.5. Their density-of-states mass, with all bands and valleys, is 9.28 mₑ. At the edge's own wavevector, the next band of its spin lies 0.04 eV lower. Among the states within 0.1 eV of the edge, that vertical distance falls to zero.", "The gap of these bands, 1.10 eV, is well under HSE06's, 2.74, but HSE06 can overstate the gaps of such compounds, so either may be the nearer.", "The magnetic cell is twice as large as the crystal's primitive cell. That folds the bands, so the next band can be the same one, brought from another wavevector."], "on_the_method": {"known_error": "We have no test on magnets or on bands as narrow as its electrons' and holes', whose masses depend strongly on the functional, and whose real carriers often hop as small polarons."}}, "run_times": {"this_property": ["r²SCAN+rVV10 single point with band energies, 10 runs (88 atoms, 32 k-points, spin-polarised): from 1.9 min (bands at 1 k-point) to 18 min (bands at 86 k-points) on 16 vCPUs, summing to 1.9 h.", "BoltzTraP2, band interpolation and Boltzmann transport (88 atoms, 38 bands, 115 irreducible k-points): 4 s on 4 vCPUs (AMD EPYC).", "Together these used 30 vCPU-hours."]}}